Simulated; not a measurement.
{"formula": "Po2Se", "space_group": "P6_3mc", "property": "electric field gradients and quadrupole couplings", "method": {"name": "r²SCAN+rVV10", "program": "dft", "known_error": "In our tests on 74 crystals, 83 quadrupole couplings of various elements lay typically 10% from the measured ones, and within 25% four times in five, though small ones can be far off."}, "notes": ["The gradients are for atoms at rest. Vzz is the tensor's principal value of largest size. A site's number counts its element's sites in the structure's order.", "Spin–orbit coupling is left out, which can move the gradients at and beside Po. In our tests it moved some heavy elements' by next to nothing, and Bi's in Bi₂Se₃ by over half.", "We haven't compared a gradient at Po1 and Po2 with measurement, so the known error doesn't cover it.", "The remaining notes are on the crystal's structure and ground state.", "Nearly all the compounds of Po from which the hull is built are copies of like elements' compounds, so a missing competing phase is likelier than usual.", "Without spin–orbit coupling, the gap in r²SCAN+rVV10 of a compound of Pb, Bi or Po can be far wider than the real one, as it is in PbTe and Bi₂Te₃.", "With spin–orbit coupling a gap in r²SCAN+rVV10 is usually too narrow, so it needn't be nearer the real one than the gap without."], "values": {"sites": {"Po1": {"Vzz_1e21_V_per_m2": 20.2, "asymmetry": 0.0, "Vzz_axis": "along c"}, "Po2": {"Vzz_1e21_V_per_m2": 6.53, "asymmetry": 0.0, "Vzz_axis": "along c"}, "Se": {"Vzz_1e21_V_per_m2": -1.44, "asymmetry": 0.0}}}, "structure": {"cell": {"a": 4.234, "c": 12.676}, "sites": [["Po", "2a", 0, 0, 0], ["Po", "2b", "1/3", "2/3", 0.1566], ["Se", "2b", "1/3", "2/3", 0.7861]], "relaxed_in": "r²SCAN+rVV10", "starting_structure": "a guess, made by putting other elements into another crystal's structure, with its cell estimated from like compounds, by learned potentials and a fit to DFT's volumes"}, "ground_state": {"method": "r²SCAN+rVV10", "program": "dft", "energy_above_hull_meV_per_atom": 0, "magnetic_order": "none"}, "notes_on_the_results": {"notes": ["By Löwdin's projections, Po1's p orbital along the axis of Vzz holds 1.31 electrons, and the two across it 1.39 each on average; Po2's p orbital along the axis of Vzz holds 1.10 electrons, and the two across it 1.13 each on average. These counts move charge from anions to cations, so they compare only between sites with like neighbours, and to about 0.03 electron. In our tests an imbalance of under 0.2 electron followed the gradient poorly.", "The remaining notes are on the crystal's structure and ground state.", "Spin–orbit coupling takes the ground state's density of states at the Fermi level from 0.00 to 0.19 per eV per atom."]}, "run_times": {"this_property": ["r²SCAN+rVV10 single point with electric field gradients (6 atoms, 243 k-points): 29 s on 4 vCPUs (Intel Xeon).", "r²SCAN+rVV10 single point (6 atoms, 243 k-points): 43 s on 4 vCPUs (Intel Xeon).", "Together these used 4.8 vCPU-minutes."]}}